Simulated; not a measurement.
{"formula": "Sc6MgAl5", "space_group": "Cmmm", "property": "relaxed structure and formation energy", "method": {"name": "r²SCAN", "program": "dft", "known_error": "On alloys and other crystals with few anions or none in our tests, it missed measured formation enthalpies by 0.05 eV per atom and volumes by 1.5% on average. Its competing phases and elements may have used any of our builds. Put on one zero, their energies agreed within 0.13 meV per atom in nine of ten, but about one magnetic run in fifty ended in another state."}, "notes": ["A learned potential took the relaxation's first steps, and DFT finished it. No distortion of lower symmetry was looked for, except any that an order of spins or orbitals brings, so the crystal may be unstable against one.", "The hull is built from a list of measured and predicted phases of these elements, in the same method. Most of those were relaxed by a learned potential and then loosely by DFT, which in a few left the potential's cell as it was.", "In our tests the cohesive energies of 22 transition metals missed by 0.4 eV per atom on average, and a compound carries its elements' errors in proportion.", "The states at the Fermi level are averaged over about 0.1 eV.", "A label such as Sc1 counts that element's sites, in the structure's order.", "The formation energy is relative to hcp Sc (ferromagnetic in r²SCAN, unlike the real metal; the moments lower that metal by about 40 meV per Sc atom), hcp Mg and fcc Al.", "Our list of phases has no other structure of this formula, so none was compared."], "structure": {"cell": {"a": 4.824, "b": 14.488, "c": 6.762}, "sites": [["Sc", "4k", 0, 0, 0.2564], ["Sc", "8n", 0, 0.3304, 0.2507], ["Mg", "2b", 0.5, 0, 0], ["Al", "2c", 0.5, 0, 0.5], ["Al", "4i", 0, 0.1611, 0], ["Al", "4j", 0, 0.1656, 0.5]], "relaxed_in": "r²SCAN", "before_relaxation": {"source": "a calculated one from the Alexandria database", "space_group": "Cmmm", "cell": {"a": 4.835, "b": 14.541, "c": 6.748}, "sites": [["Sc", "4k", 0, 0, 0.2564], ["Sc", "8n", 0, 0.3304, 0.2506], ["Mg", "2b", 0.5, 0, 0], ["Al", "2c", 0.5, 0, 0.5], ["Al", "4i", 0, 0.1612, 0], ["Al", "4j", 0, 0.1657, 0.5]]}}, "values": {"formation_energy_eV_per_atom": -0.424, "energy_above_hull_meV_per_atom": 1, "cohesive_energy_eV_per_atom": 4.08, "band_gap_eV": 0.0, "states_at_fermi_level_per_eV_per_atom": 0.43, "unenhanced_sommerfeld_coefficient_mJ_per_K2_per_mol_of_atoms": 1.01, "density_g_per_cm3": 3.01, "volume_Å3_per_atom": 19.69, "magnetic_order": "none", "dimensions_of_bonding": 3, "is_polar": false, "nearest_neighbours_Å": {"Sc–Al": 2.91, "Sc–Mg": 2.97}, "neighbours": {"Sc1": "6 Al (4 at 2.91 and 2 at 2.92 Å), 2 Mg at 2.97 Å and 6 Sc (1 at 3.29, 4 at 3.44 and 1 at 3.47 Å)", "Sc2": "7 Al at 2.92 to 2.98 Å, 1 Mg at 2.99 Å and 6 Sc at 3.35 to 3.44 Å", "Mg": "8 Sc (4 at 2.97 and 4 at 2.99 Å) and 6 Al (4 at 3.36 and 2 at 3.38 Å)", "Al1": "8 Sc (4 at 2.92 and 4 at 2.98 Å) and 2 Mg at 3.38 Å", "Al2": "8 Sc (2 at 2.91, 4 at 2.95 and 2 at 2.98 Å) and 2 Mg at 3.36 Å", "Al3": "8 Sc (2 at 2.91, 2 at 2.92 and 4 at 2.94 Å)"}, "shortest_distances_of_other_pairs_Å": {"Al–Al": 3.38}, "lowest_mixture_of_other_formulas": [{"formula": "Sc3MgAl2", "space_group": "P-3m1", "share_of_atoms": 0.5, "formation_energy_eV_per_atom": -0.37, "structure_is_from": "our own calculations"}, {"formula": "ScAl", "space_group": "Pbam", "share_of_atoms": 0.5, "formation_energy_eV_per_atom": -0.479, "structure_is_from": "OQMD"}], "energy_above_that_mixture_meV_per_atom": 1}, "notes_on_the_results": {"notes": ["The relaxed crystal is itself among the listed phases, one from Alexandria.", "No lower state came from starting with parallel spins."]}, "run_times": {"relaxation_and_ground_state": ["The learned potential PET-MAD, first guess at the structure, which DFT may not use (12 atoms): 10 s on 4 vCPUs (AMD EPYC).", "r²SCAN single point, 4 runs (12 atoms): from 10 s (144 k-points, light settings) to 17 s (144 k-points, spin-polarised, light settings) on 4 vCPUs (AMD EPYC), summing to 56 s.", "r²SCAN single point (12 atoms, 420 k-points): 10 s on 16 vCPUs (AMD EPYC).", "r²SCAN relaxation (12 atoms, 160 k-points, 5 steps): 12 s on 16 vCPUs (AMD EPYC).", "r²SCAN single point with band energies (12 atoms, 192 k-points, bands at 190 k-points): 11 s on 16 vCPUs (AMD EPYC).", "Together these used 13 vCPU-minutes."]}}